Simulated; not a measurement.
{"subject": "Segregation of O to the coincidence interface of Ir(111) with Ti(0001)", "series": ["Guests at the coincidence interface of Ir(111) with Ti(0001), in which the guest changes", "O at the interfaces of Ir (fcc), in which the other material or the faces that meet changes"], "method": "Plane-wave PAW r²SCAN, at a cutoff of 570 eV, with no spin–orbit coupling, zero-point energy or entropy. The periodic cell has 148 sites and one guest for every 1.02 nm² of the interface, 10.9 Å from its images. Its size is fixed, and its second interface, whose atoms are held, is 13.3 Å away across the Ir. The learned potential PET-MAD proposed forms at the interface from 72 starts. r²SCAN relaxed 6 of those forms, mostly the likeliest to be lowest. The perfect crystal, in a cell of 108 sites, was searched likewise. The starts had the guest both on sites and in holes, and an atom that it replaces goes to the perfect crystal. A guest beside a vacancy wasn't tried, and a large one may lie lower there. Nor was it tried on the sites of the Ti or inside that, where it may lie lower. Relaxations ran to 0.015 eV/Å, looser than the program's default, on 4 k-points with a Gaussian smearing of 0.25 eV. Each energy is a single point on 25 k-points, at a smearing of 0.15 eV, with a search for lower electronic states, extrapolated to no smearing. In those the program solves a few k-points and interpolates to the rest, which isn't its default, and the search's trials take a coarser mesh. The other cells' meshes are about as dense. The other methods are such single points on r²SCAN's lowest structures, scaled to their own volume of Ir: PBEsol (510 eV, lengths × 0.9959) and RPBE (510 eV, lengths × 1.011). Neighbours are an element's atoms up to 1.25 times as far as its nearest. A Bader charge is left out where the program warned that the basins are ill-defined. A segregation energy is a form's energy less that of the guest's lowest form in the perfect crystal, so a negative one means that the interface binds it. Whether the guest would dissolve or precipitate isn't tested.", "known_errors": "In our tests on 6 cases at interfaces, twice the area moved the lowest segregation energy by 0.04 eV on average (8% of the mean size, and at most 0.11 eV), and the change in the work of separation by 0.07 eV on average (8% of the mean size, and at most 0.18 eV). Harder searches on other potentials found a form over 0.05 eV lower, in the bulk or at the interface, in none of 20 random cases, and on the faces in 4 of 20. None of those tests had a compound wire or SiO2. ", "lab_check": "Too few measurements could be compared to pass or fail our segregation energies at interfaces. Against the only one, a loosely measured enthalpy at Al's interface with Al₂O₃, r²SCAN bound the guest too weakly, by 57% of the measured size.", "clean_interface": {"method": "r²SCAN", "surface_cells_of_wire_and_partner": [16, 13], "angle_between_their_shortest_lattice_vectors_deg": 13.9, "wire_strain_percent": 0, "partner_principal_strains_percent": [2.7, 2.7], "wire_thickness_A": 13.3, "partner_thickness_A": 9.0, "wire_atoms_in_a_full_layer": 16, "wire_atoms_added_at_the_interface": 0, "wires_outer_layers": [{"atoms": 16, "spacing_from_the_partners_first_layer_A": 2.14}], "pairs_across_the_interface": {"Ir-Ti": {"shortest_A": 2.37, "within_3.61_A": {"pairs_per_nm2": 46.9, "mean_A": 2.82}}}, "work_of_separation_J_m2": 5.67, "work_of_parting_one_layer_within_the_wire_J_m2": 3.47, "found_by": "learned potentials' searches over translations and the number of the wire's atoms, with the lowest forms relaxed in r²SCAN. The orientation and termination were chosen, and the interface was kept sharp."}, "doubts": ["Some of these results are doubtful; see the notes after them."], "in_the_perfect_crystal": [{"form": "in place of Ir", "r²SCAN": {"site_without_the_guest": {"neighbours": "12 Ir at a mean 2.72 Å", "Voronoi_volume_A3": 14.2}, "guest_off_that_site_A": 1.2, "guest_to_neighbours_A": {"Ir": [1.98, 1.98, 1.98]}, "guest_Voronoi_volume_A3": 13.6, "largest_move_of_the_host_A": 0.14, "guest_Bader_charge_e": -0.85}}, {"form": "interstitial", "r²SCAN": {"nearest_site_of_the_clean_cell_A": 1.66, "guest_to_neighbours_A": {"Ir": [1.94, 1.94, 1.94, 1.94]}, "guest_Voronoi_volume_A3": 10.7, "largest_move_of_the_host_A": 0.28, "guest_Bader_charge_e": -0.95, "above_the_lowest_eV": 0.3}}], "at_the_interface": [{"form": "interstitial, 1.5 Å from the plane, towards the Ti", "such_places_per_nm2": 0.98, "r²SCAN": {"nearest_site_of_the_clean_cell_A": 1.76, "guest_to_neighbours_A": {"Ti": [1.89, 1.93, 1.93, 1.93]}, "guest_Voronoi_volume_A3": 11.0, "largest_move_of_the_host_A": 0.14, "segregation_energy_eV": -6.74}}, {"form": "interstitial, 1.5 Å from the plane, towards the Ti", "such_places_per_nm2": 2.93, "r²SCAN": {"nearest_site_of_the_clean_cell_A": 1.67, "guest_to_neighbours_A": {"Ti": [1.91, 1.91, 1.93, 1.93]}, "guest_Voronoi_volume_A3": 11.0, "largest_move_of_the_host_A": 0.27, "segregation_energy_eV": -6.49}}, {"form": "interstitial, 1.6 Å from the plane, towards the Ti", "such_places_per_nm2": 2.93, "r²SCAN": {"nearest_site_of_the_clean_cell_A": 1.39, "guest_to_neighbours_A": {"Ti": [1.91, 1.91, 1.92, 1.97]}, "guest_Voronoi_volume_A3": 11.1, "largest_move_of_the_host_A": 0.64, "segregation_energy_eV": -6.29}}, {"form": "interstitial, 1.7 Å from the plane, towards the Ti", "such_places_per_nm2": 2.93, "r²SCAN": {"nearest_site_of_the_clean_cell_A": 1.64, "guest_to_neighbours_A": {"Ti": [1.9, 1.9, 1.91, 2.06]}, "guest_Voronoi_volume_A3": 11.1, "largest_move_of_the_host_A": 0.27, "segregation_energy_eV": -6.23}}], "lowest_form": {"segregation_energy_eV": {"r²SCAN": -6.74, "PBEsol": -6.82, "RPBE": -6.29}, "agreement": "The methods agree on the sign. In r²SCAN, PBEsol and RPBE the interface binds the guest. They span 0.53 eV, or 8% of the largest."}, "cohesion": {"method": "The cell is parted between its two materials by 13 Å of vacuum, with a dipole correction, and relaxed. The change in the work of separation is the guest's energy on the faces less that in its lowest form at the interface (Rice and Wang's measure), so a positive one strengthens it and a negative one embrittles it. This is ideal brittle parting, with no plasticity, and it matters only as far as the guest gathers there. r²SCAN relaxed 5 of the potential's forms on the faces. The two materials stay joined at the cell's second interface.", "lab_check": "This sort missed its lab check, of the sign of a guest's effect on adhesion. With the guest in the lowest form that counted on either face, r²SCAN (in some cases r²SCAN+rVV10) had the right sign in 12 of 13 cases where it lowers a measured adhesion, and in 6 of 11 where it raises one (3 of 11 before we found values on oxides' faces unsound, and stopped counting them). With the guest kept on the wire's face those were 9 of 13 and 9 of 11. Most of the measurements are loose, and a bare face can be far more reactive than a real one.", "doubts": ["Some of these results are doubtful; see the notes after them."], "with_the_guest_on_the_face_of_the_wire": {"form": "added, 1.3 Å beyond the outermost plane of the face of Ir", "r²SCAN": {"guest_to_neighbours_A": {"Ir": [2.04, 2.04, 2.04]}, "largest_move_of_the_host_A": 0.08, "guest_Bader_charge_e": -0.81, "change_in_work_function_eV": 0.07, "segregation_energy_eV": -3.76}, "change_in_work_of_separation_eV_per_guest": {"r²SCAN": 2.98, "PBEsol": 2.74, "RPBE": 2.58}, "at_this_coverage": {"r²SCAN": {"J_m2": 0.47, "percent_of_the_clean_work": 8.2}}, "agreement": "The methods agree on the sign. In r²SCAN, PBEsol and RPBE it raises the work of this parting, which isn't the easiest. They span 0.40 eV, or 13% of the largest."}, "with_the_guest_on_the_face_of_the_other_material": {"form": "added, 1.1 Å beyond the outermost plane of the face of Ti", "r²SCAN": {"guest_to_neighbours_A": {"Ti": [1.93, 1.93, 1.93]}, "largest_move_of_the_host_A": 0.14, "change_in_work_function_eV": 0.03, "segregation_energy_eV": -7.98}, "change_in_work_of_separation_eV_per_guest": {"r²SCAN": -1.25, "PBEsol": -1.38, "RPBE": -1.46}, "at_this_coverage": {"r²SCAN": {"J_m2": -0.2, "percent_of_the_clean_work": -3.4}}, "agreement": "The methods agree on the sign. In r²SCAN, PBEsol and RPBE it lowers the work of separation of the interface. They span 0.21 eV, or 14% of the largest."}, "notes_on_the_results": {"doubts": ["In r²SCAN, PBEsol and RPBE, on the faces, the cell without the guest is magnetic, and the guest can change its moments.", "The clean Ir parts more easily within itself, so this isn't where the joint would break, and its own atoms may also gain by staying on the other face."]}}, "structure": {"about": "The lowest form at the interface, relaxed in r²SCAN, in Å, from the guest outwards. The interface is normal to z.", "cell": [[10.875, 0.0, 0.0], [-5.437, 9.418, 0.0], [-5.437, 3.139, 22.324]], "atoms": "O 0.00 0.00 0.00; Ti 0.01 0.00 1.89; Ti -0.69 1.74 -0.48; Ti 1.85 -0.27 -0.48; Ti -1.16 -1.47 -0.48; Ir -1.37 -0.72 -2.75; Ir 1.32 -0.83 -2.75; Ir 0.06 1.56 -2.75; Ti -2.93 -0.75 1.83; Ti 2.12 -2.16 1.83; Ti 0.81 2.92 1.83; Ti 0.98 -3.39 -0.44; Ti -3.43 0.85 -0.44; Ti 2.46 2.54 -0.44; Ti -0.85 -2.97 1.84; Ti -2.15 2.23 1.84; Ti 3.00 0.75 1.84; Ir -0.07 -3.14 -2.60; Ir -2.68 1.63 -2.60; Ir 2.76 1.51 -2.60; Ti -1.27 -1.26 4.10; Ti -0.47 1.73 4.10; Ti 1.73 -0.46 4.10; Ti -4.14 -2.05 -0.46; Ti 0.30 4.61 -0.46; Ti 3.85 -2.56 -0.46; Ti -2.11 -4.22 -0.47; Ti 4.71 0.29 -0.47; Ti -2.60 3.94 -0.47; Ir -2.73 -3.05 -2.57; Ir 4.01 -0.84 -2.57; Ir -1.27 3.90 -2.57; Ir -4.11 -0.71 -2.57; Ir 2.68 -3.20 -2.57; Ir 1.44 3.92 -2.58; Ir 0.00 0.00 -4.94; Ti 0.84 -3.30 4.11; Ti 2.44 2.39 4.11; Ti -3.29 0.93 4.11; Ti -5.00 1.47 1.87; Ti 5.06 -1.43 1.80; Ir -1.39 -2.33 -4.91; Ir -1.32 2.38 -4.91; Ir 2.72 -0.04 -4.91; Ir -2.75 0.04 -4.91; Ir 1.35 -2.40 -4.91; Ir 1.41 2.37 -4.91; Ti 3.77 -2.61 4.14; Ti -4.15 -1.96 4.14; Ti 0.38 4.57 4.14; Ir -5.43 1.60 -2.58; Ti -2.56 3.90 4.13; Ir -4.11 3.92 -2.58; Ti 4.15 -4.32 1.80; Ti -5.43 3.14 -0.40; Ti -4.20 4.36 1.87; Ti 0.00 0.00 6.34; Ir -0.02 -4.70 -4.87; Ir -4.07 2.38 -4.87; Ir 4.09 2.34 -4.87; Ir 5.44 -3.14 -2.55; Ir 4.08 -2.37 -4.87; Ti 2.10 -2.06 6.41; Ti -2.83 -0.79 6.41; Ti 0.73 2.85 6.41; Ti -1.01 -2.97 6.39; Ti 3.07 0.62 6.39; Ti -2.07 2.36 6.39; Ir -0.01 -1.57 -7.11; Ir -1.36 0.80 -7.11; Ir 1.37 0.79 -7.11; Ir 5.43 -0.01 -4.87; Ir 2.74 -4.71 -4.87; Ti -6.22 0.27 4.13; Ti -5.44 3.14 4.18; Ir -2.73 -1.56 -7.10; Ir 2.72 -1.59 -7.10; Ir 0.02 3.15 -7.10; Ti -4.78 1.41 6.39; Ti -7.10 3.60 1.87; Ti 7.11 -3.66 1.80; Ir -1.36 -3.92 -7.10; Ir -2.72 3.14 -7.10; Ir 4.08 0.79 -7.10; Ir -6.77 3.90 -2.58; Ir 1.36 -3.94 -7.10; Ir -4.09 0.80 -7.10; Ir 2.74 3.15 -7.10; Ti 5.15 -1.47 6.38; Ti -3.85 -3.72 6.38; Ti -1.31 5.20 6.38; Ir 1.34 -0.75 8.50; Ir -1.33 -0.78 8.50; Ir -0.01 1.54 8.50; Ir 6.78 -2.34 -4.87; Ir 5.46 -4.69 -4.87; Ti -4.27 4.58 6.39; Ir 5.43 -1.57 -7.09; Ir 4.08 -3.93 -7.09; Ir 0.08 -3.13 8.54; Ir 2.67 1.64 8.54; Ir -2.75 1.49 8.54; Ir -2.68 -3.06 8.50; Ir 4.00 -0.79 8.50; Ir -1.32 3.86 8.50; Ir 1.36 -0.79 -9.30; Ir -1.37 -0.78 -9.30; Ir 0.01 1.58 -9.30; Ir -5.44 3.14 -7.10; Ir 2.73 -3.23 8.51; Ir -4.17 -0.75 8.51; Ir 1.43 3.99 8.51; Ir -0.02 -3.15 -9.31; Ir -2.72 1.59 -9.31; Ir 2.74 1.56 -9.31; Ti -7.53 5.26 4.13; Ir 2.72 -3.14 -9.30; Ir 4.09 -0.79 -9.31; Ti -7.27 3.44 6.39; Ir -4.06 3.84 8.63; Ir -5.53 1.60 8.63; Ir 5.44 -3.14 8.48; Ir 6.80 -3.91 -7.09; Ir 8.15 -4.69 -4.87; Ir 1.36 -5.48 -9.32; Ir 5.45 1.58 -9.32; Ir 0.02 -1.57 10.80; Ir 1.35 0.81 10.80; Ir -1.37 0.77 10.80; Ir 5.44 -3.14 -9.30; Ir 2.72 -1.58 10.80; Ir -2.74 -1.56 10.80; Ir 0.01 3.16 10.80; Ir 4.08 -5.47 -9.31; Ir 6.80 -0.78 -9.31; Ir -2.69 3.11 10.82; Ir -4.12 0.77 10.82; Ir -6.73 3.99 8.63; Ir -1.34 5.49 10.79; Ir -5.46 -1.58 10.79; Ir -5.44 3.14 10.86; Ir 8.14 -3.14 -9.31; Ir 6.80 -5.49 -9.30; Ir -4.04 5.47 10.82; Ir -6.84 0.78 10.82; Ir -8.15 3.19 10.82; Ir -6.78 5.54 10.82; Ir 9.51 -5.50 -9.32; Ir -9.51 5.52 10.79"}, "notes_on_the_results": {"doubts": ["Some forms at the interface were set aside, since their host stayed below the clean cell's energy without the guest. So that cell isn't its own lowest form.", "A form at the interface that relaxed about 1.1 eV lower isn't counted, since in it the guest had moved into a grain.", "In its lowest form at the interface the guest has slipped into or just under the first layer of the Ti, and deeper places there may be lower still."]}, "run_times": ["relaxations with the learned potential PET-MAD, which propose the guest's sites, 3 runs (108 to 148 atoms): 132 to 729 s each on 16 vCPUs (AMD EPYC).", "r²SCAN relaxation, 3 runs (108 to 109 atoms): 135 to 281 s each on 8 vCPUs (AMD EPYC).", "r²SCAN single point, with a search for lower electronic states, in the DFT code, 4 runs (108 to 149 atoms): 302 to 2,723 s each on 16 vCPUs (AMD EPYC).", "r²SCAN single point, with a search for lower electronic states, in the DFT code, 7 runs (108 to 149 atoms): 45 to 128 s each on one H200.", "r²SCAN single point, with a search for lower electronic states, in the DFT code (109 atoms): 46 s on one H100.", "PBEsol stresses of the perfect crystal, for its lattice, in the DFT code (1 atoms): 5 s on 16 vCPUs (AMD EPYC).", "PBEsol single point, with a search for lower electronic states, in the DFT code, 8 runs (108 to 149 atoms): 22 to 65 s each on one H200.", "RPBE stresses of the perfect crystal, for its lattice, in the DFT code (1 atoms): 5 s on 16 vCPUs (AMD EPYC).", "RPBE single point, with a search for lower electronic states, in the DFT code, 7 runs (108 to 149 atoms): 25 to 73 s each on one H200.", "RPBE single point, with a search for lower electronic states, in the DFT code (108 atoms): 30 s on one H100.", "r²SCAN relaxation, 8 runs (148 to 149 atoms): 15 to 58 s each on one H200.", "r²SCAN relaxation, 9 runs (148 to 149 atoms): 349 to 1,041 s each on 16 vCPUs (AMD EPYC, Intel Xeon).", "r²SCAN single point, with a search for lower electronic states, in the DFT code, in which at least one calculation stopped for want of memory (149 atoms): 1,548 s on 16 vCPUs (AMD EPYC)."]}